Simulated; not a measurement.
{"formula": "Hg2GeO4", "space_group": "Fddd", "property": "point defect", "of": {"defect": "F on O's site"}, "method": {"name": "r²SCAN+rVV10 supercell at one k-point, searched from several starting structures in PBEsol, relaxed in VASP, given its energies by single points in our DFT code, corrected for its size, and set against HSE06's band edges", "program": "VASP 6.6.1 for the supercells' structures, with our DFT code for their energies, our DFT code for the band edges and the permittivity, and pydefect 0.10.1 for the correction", "known_error": "Twenty donors' levels were 0.15 eV from measured ones on average, but the seven deeper than 0.1 eV were 0.4 off and the worst 1.4; formation energies were 0.5 eV off for Schottky and Frenkel pairs, nearly all in halides, and a like calculation of neutral oxygen vacancies was 0.8 eV off. All those tests but the oxygen vacancies' had VASP's energies for the supercells, and not our DFT code's. The cells weren't relaxed again in our DFT code, which would usually change the energies only slightly."}, "notes": ["Charges from +1 to −1 were calculated, in a supercell of 56 atoms whose images lie 10.2 Å apart. There, at one mean-value k-point, away from Γ, VASP relaxed twelve defect structures with PBEsol, and then, with r²SCAN+rVV10, the best at each charge that the defect held. A relaxation stops, often at its first step in the second functional, once it is predicted to gain under 4 meV more in the first or 8 meV in the second, and that gain is counted. One that runs out of steps may have up to 50 meV left. The size correction (after Kumagai and Oba) uses a static permittivity of 8.8 to 14.6 by axis.", "Only the nearest neighbours are listed, so longer bonds may be left out.", "The remaining notes are on the crystal's structure and ground state.", "The gap in r²SCAN+rVV10 is typically 20 to 30% too narrow, by our tests."], "caution": "Some of these results are doubtful; see the notes after them.", "structure": {"origin_choice": 2, "cell": {"a": 6.639, "b": 10.483, "c": 11.529}, "sites": [["Hg", "16f", 0.125, 0.4512, 0.125], ["Ge", "8a", 0.125, 0.125, 0.125], ["O", "32h", 0.0187, 0.268, 0.4584]], "relaxed_in": "r²SCAN+rVV10", "starting_structure": "a measured one from the Crystallography Open Database"}, "values": {"host_band_gap_eV": 2.29, "stable_charges": [1, 0], "transition_levels": [{"charges": "+1/0", "above_valence_band_eV": 2.24, "below_conduction_band_eV": 0.04, "kind": "shallow donor"}], "formation_energy_with_fermi_level_at_valence_band_top_eV": {"+1": -0.98, "0": 1.26}, "formation_energy_with_fermi_level_in_mid_gap_eV": 0.16, "growth_for_these_energies": {"chemical_potentials_from_elements_at_0_K_eV": {"F": -2.75, "O": -0.89}, "in_equilibrium_with": ["the phases into which the crystal would decompose, in its place", "solid GeO₂ from the Materials Project", "solid HgO from the Materials Project", "solid HgF from the Materials Project", "solid Hg₆Ge₂O₇ (structure by analogy)"]}}, "ground_state": {"method": "r²SCAN+rVV10", "program": "our DFT code", "energy_above_hull_meV_per_atom": 18, "magnetic_order": "none"}, "notes_on_the_results": {"notes": ["Aligned by the mean electrostatic potential, HSE06's valence-band top lies 0.64 eV below r²SCAN+rVV10's, and its conduction-band bottom 0.28 eV above r²SCAN+rVV10's, whose gap is 1.37 eV with the supercell's settings. These values leave out spin–orbit coupling, which hardly changes the ground state's gap. Unless it is said below, a deep level stays put while those edges move, so its depth changes by that edge's shift.", "The formation energies and levels are from single points in our DFT code with r²SCAN+rVV10, at the same k-point, on the structures that VASP relaxed: the perfect cell's and the defect's at charges of +1 and −1. The elements' energies are our DFT code's too, as the chemical potentials are. The structures, the spins, the orbitals that decide which states count and the band masses are VASP's. So are r²SCAN's own gap and band edges above.", "The level (+1/0) is shallow: no deeper state of its electron was found by a search that began in PBEsol, and a hydrogen-like model with a calculated band mass of 0.4 free-electron masses binds it by roughly 0.045 eV.", "At a charge of +1, it has 1 Ge at 1.83 Å and 1 Hg at 2.34 Å, where O had 1 Ge at 1.76 Å and 1 Hg at 2.07 Å.", "By these energies the crystal can't form from O₂ at 1000 K and 1 bar (−1.10 eV for O), so, of the growths that its competing phases allow, the one that needs the least of that gas is taken, whether or not it is the best. These energies put the crystal 18 meV per atom above its competing phases of other formulas, which is within the functional's error, so it is taken as level with them, which narrows the chemical potentials' range or fixes them.", "With the Fermi level at the valence-band top, the formation energy is 4.56 eV at a charge of −1. By these runs that charge is never stable, and in a larger cell the defect may not keep it.", "With the Fermi level less than 0.98 eV above the valence-band top its energy is below zero, so it would form until it had pushed the Fermi level back.", "The remaining notes are on the crystal's structure and ground state.", "Learned potentials relaxed some other structures of this formula and put them higher, and DFT didn't calculate them, so one may still be lower."]}, "run_times": {"this_property": ["Our DFT code, r²SCAN single point, 2 runs (14 atoms): 8 s (45 k-points) and 15 s (6×6×6 k-mesh) on 4 vCPUs (AMD EPYC).", "Our DFT code, r²SCAN single point with band energies, 3 runs (14 atoms): from 8 s (45 k-points, bands at 12 k-points) to 14 s (45 k-points, bands at 58 k-points) on 4 vCPUs (AMD EPYC), summing to 33 s.", "Our DFT code, HSE06 single point with band energies (14 atoms, 105 k-points, bands at 3 k-points): 2.0 min on 16 vCPUs (AMD EPYC).", "Our DFT code, r²SCAN DFPT Γ-point phonons, permittivity and Born charges with their ground state (14 atoms, 5×5×5 k-mesh, further k-points of its own for the field's response): 86 s on 16 vCPUs (AMD EPYC).", "pydefect, finite-size charge corrections, 11 runs: 2 to 3 s each on 4 vCPUs (AMD EPYC), summing to 23 s.", "Our DFT code, r²SCAN+rVV10 single point, 3 runs (56 atoms, 1 k-point): from 23 s to 45 s (charged cell) on 4 vCPUs (Intel Xeon), summing to 95 s.", "Our DFT code, r²SCAN+rVV10 single point with band energies (14 atoms, 105 k-points, bands at 4 k-points): 27 s on 4 vCPUs (Intel Xeon).", "Its runs, timed or not, include those on the perfect crystal, and any on an element, but not those behind its hull of competing phases."]}}